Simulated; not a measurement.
{"film": "amorphous In–Ga–Zn oxide (In:Ga:Zn = 1:1:2)", "defect": "two H in an oxygen vacancy", "method": "Plane-wave PAW DFT in VASP 6.6.1, with the potentials In_d, Ga_d_GW, Zn, O and H, at 450 eV, in a periodic amorphous cell of about 72 metal atoms, made self-consistent at the one k-point (¼, ¼, ¼). Each run begins with a rough one in PBEsol, which in a charged cell gives a BRMIX warning, as it starts from neutral atoms. Every run is a single point at a structure that r²SCAN relaxed in our DFT code, in a cell that a learned potential had quenched. A defect's structure is a minimum from a search about one site. It needn't be the lowest there, nor its charge the stable one. The cell has one defect for about 100 O, and a uniform background cancels any charge. Its O are matched to the perfect film's by the least movement, which also names any vacant site, and a distance from the defect is from the nearest of that site and its H. r²SCAN and LAK are meta-GGAs, and HSE06 is a screened hybrid. A quadrupole coupling, as NMR sees it, is C_Q = eQV_zz/h, where V_zz is the largest principal value in size of the electric field gradient at the nucleus, with the atoms at rest and no spin. η is that tensor's asymmetry, from 0 to 1, and near 1 the sign of C_Q means little. Q is 2.85783 for ²H, −25.58 for ¹⁷O, 772 for ¹¹⁵In, 107 for ⁷¹Ga and 122 for ⁶⁷Zn, in mb (Pyykkö, Mol. Phys. 116, 1328, 2018), the last good to 8%. The cores are frozen, so their polarisation is left out. The atoms described are any H, any hydroxyl's O, the nearest metal to any H on metal and, where electrons are trapped, the nearby metal or pair of metals whose spheres gain most s electrons in r²SCAN. Beside an H, those must also match the metals that hold the electrons in our DFT code. If that leaves no O or no metal, the most changed one is added, which is that within 4 Å whose 1s level the defect moves most, up or down. In, Ga and Zn count as bonded to O within 2.65, 2.35 and 2.5 Å, and to H within 2.45, 2.2 and 2.25, and H to O within 1.3.", "film's_making": "The film is modelled by 8 cubic, periodic and stoichiometric cells of 162 atoms, with no surface and no hydrogen of their own. A learned potential cooled each from a melt, at 30 K/ps from 1,900 to 700 K, at no pressure. Most compositions were cooled more slowly, but those like this one then tend to crystallise. r²SCAN relaxed the cells to zero pressure, though a cube keeps a shear stress of about 1 GPa, and aged them: it put a vacancy (neutral, and +2) or a proton at each O, or a hydride beside each metal atom, relaxed, undid that and relaxed again, and kept any form that was over 0.04 eV lower with no O–O or metal–metal bond. A wider search can still find lower ones. A sputtered or ALD film isn't made so, and its structure may differ.", "known_errors": "Against PySCF's r²SCAN with all electrons in 11 small molecules, the gradients at In, Ga and Zn were on average 10 to 12% too small with the usual potentials, and 2 to 4% with semicore ones, which free the next s and p shells. With either they were about 4% too small at O, and 3% too large at H. In four cells of amorphous InGaZnO₄, semicore potentials raised In's by 10%, Ga's by 9% and Zn's by 4%. No value here is corrected for that. In five defects' cells with the usual potentials, a cutoff of 600 eV or four k-points moved an element's in r²SCAN by under 1% on average. No larger cell was tried, and no second code has repeated a film.", "lab_check": "Against seven measured couplings of Zn, Ga and O in crystalline oxides and hydroxides, r²SCAN's median miss was 20%, which misses our bar of 15%, LAK's 20% and HSE06's 18%. r²SCAN's were 20 to 26% too small at three Ga, 43% at the one Zn, and up to 17% too large at three O. With semicore potentials, which we tried afterwards, its median miss was 18%. We found none at In or H, or in a film.", "series": "Quadrupole couplings: pairs of H in oxygen vacancies in amorphous In–Ga–Zn oxide (In:Ga:Zn = 1:1:2)", "cell": {"name": "cell 1, site 73", "atoms_with_no_defect": "In18 Ga18 Zn36 O90", "side_Å": 12.81, "film's_density_g/cm³": 5.67}, "charge": "+2", "hydrogen_is": "one H on metal and a hydroxyl", "metals_about_the_vacant_site_in_the_perfect_film": "In2Zn2", "atoms_within_4_Å_of_the_defect_or_described_below,_by_their_numbers_in_this_cell,_xyz_in_Å": "the vacant site: 0.34 0.19 -0.02; H 161: 0.00 0.00 0.00; H 162: 0.22 0.54 2.02; O 81: -0.38 1.28 2.20; In 11: -0.77 -0.64 -1.40; Zn 52: -2.21 0.49 2.42; Zn 65: 2.60 -0.02 0.95; Zn 40: 0.23 2.48 3.73; O 142: 1.55 -1.67 1.43; O 159: 2.27 1.93 1.02; In 16: 0.37 2.95 0.68; Zn 56: -0.30 -2.17 1.96; O 74: -1.98 -1.37 1.97; O 133: 0.19 2.91 -1.48; O 102: 0.46 -2.48 -1.92; O 156: 0.05 0.06 -3.20; O 103: -2.26 1.03 -2.07; O 150: 3.59 -0.11 -0.73; O 97: -2.41 -1.88 -1.41; O 100: 0.26 3.97 2.54; Zn 55: 0.67 1.92 -3.04; In 1: 1.56 -3.18 -0.17; O 108: 1.83 1.96 4.85; Zn 36: -3.12 -1.72 0.43; Zn 45: 2.80 0.29 4.51; O 113: 1.67 -1.26 4.84; O 152: 3.78 -0.04 2.80; Zn 57: 2.17 -2.42 3.31; Zn 41: -1.86 2.98 -1.60; O 106: -1.12 2.50 5.12; O 83: -1.82 3.50 0.35; O 139: -3.07 -0.05 4.18", "nuclei": [{"nucleus": "²H of atom 161", "is": "an H on metal", "neighbours_(and_how_many_O_each_metal_has)": "In at 1.72 Å (4 O); nearest O at 2.57 and 2.69 Å; H at 2.10 Å", "C_Q_MHz": {"r²SCAN": 0.066, "LAK": 0.069, "HSE06": 0.066}, "η": {"r²SCAN": 0.02, "LAK": 0.02, "HSE06": 0.02}}, {"nucleus": "²H of atom 162", "is": "a hydroxyl's H", "neighbours_(and_how_many_O_each_metal_has)": "nearest O at 0.967 and 2.64 Å; its O has Zn at 2.00 Å (4 O), Zn at 2.04 Å (4 O), In at 2.39 Å (6 O); H at 2.10 Å", "C_Q_MHz": {"r²SCAN": 0.299, "LAK": 0.3, "HSE06": 0.301}, "η": {"r²SCAN": 0.03, "LAK": 0.03, "HSE06": 0.02}}, {"nucleus": "¹⁷O of atom 81", "is": "a hydroxyl's O", "neighbours_(and_how_many_O_each_metal_has)": "Zn at 2.00 Å (4 O), Zn at 2.04 Å (4 O), In at 2.39 Å (6 O); H at 0.967 Å", "from_the_defect_Å": 0.97, "in_the_perfect_film": "Zn at 1.94 Å (4 O), Zn at 1.94 Å (4 O), Zn at 2.00 Å (4 O), In at 2.25 Å (5 O)", "moved_from_there_Å": 0.46, "in_the_perfect_film_in_r²SCAN": {"C_Q_MHz": 0.95, "η": 0.83}, "C_Q_MHz": {"r²SCAN": -6.31, "LAK": -6.57, "HSE06": -6.36}, "η": {"r²SCAN": 0.22, "LAK": 0.17, "HSE06": 0.23}}, {"nucleus": "¹¹⁵In of atom 11", "is": "the nearest metal to an H on metal", "neighbours": "O at 2.06, 2.10, 2.28 and 2.33 Å; H at 1.72 Å; nearest metal Zn at 3.06 Å", "from_the_defect_Å": 1.72, "in_the_perfect_film": "O at 2.04, 2.07, 2.09, 2.24 and 2.25 Å; nearest metal Zn at 2.98 Å", "moved_from_there_Å": 0.12, "in_the_perfect_film_in_r²SCAN": {"C_Q_MHz": -177, "η": 0.96}, "C_Q_MHz": {"r²SCAN": -359, "LAK": -351, "HSE06": -372}, "η": {"r²SCAN": 0.93, "LAK": 0.95, "HSE06": 0.95}}], "other_atoms_within_4_Å": {"columns": "the atom (and its neighbours), its distance from the defect in Å, C_Q in MHz in the perfect film in r²SCAN, the same here in r²SCAN, LAK and HSE06, and η here in r²SCAN", "rows": ["Zn 52 (4 O) 2.46 -22.6 23.5 23.9 -23.8 0.96", "Zn 65 (4 O) 2.47 23.5 23.1 23.7 23.6 0.24", "Zn 40 (4 O) 2.59 -15.4 -19.0 -19.2 -19.7 0.48", "O 142 (InZn3) 2.64 -1.46 2.62 2.48 2.74 0.38", "O 159 (InZn2) 2.67 4.36 5.01 4.61 5.28 0.21", "In 16 (6 O, was 5 O) 2.76 212 253 252 268 0.49", "Zn 56 (4 O) 2.76 26.5 -27.0 -27.4 -28.4 0.63", "O 74 (Zn4) 2.91 2.10 2.48 -2.42 2.52 1.00", "O 133 (InZn3) 3.09 -3.15 -3.20 -2.98 -3.40 0.12", "O 102 (In2GaZn) 3.17 4.07 3.97 3.79 4.11 0.10", "O 156 (In2Zn2) 3.20 -1.23 -0.97 0.89 -1.00 0.94", "O 103 (In2GaZn) 3.24 -2.29 1.66 1.50 1.74 0.85", "O 150 (GaZn2) 3.34 4.63 5.03 4.54 5.26 0.57", "O 97 (InGaZn2) 3.37 4.41 4.23 3.99 4.39 0.67", "O 100 (InGaZn2, was InGaZn) 3.47 3.03 -1.03 -0.93 -1.10 0.56", "Zn 55 (4 O) 3.49 28.7 29.8 30.4 30.2 0.55", "In 1 (6 O) 3.55 -158 -179 -177 -188 0.83", "O 108 (InGaZn2) 3.56 -2.03 -2.09 -1.96 -2.18 0.84", "Zn 36 (4 O) 3.59 23.2 20.9 21.2 21.2 0.32", "Zn 45 (4 O) 3.60 21.9 19.7 20.1 20.2 0.14", "O 113 (GaZn3) 3.65 -3.12 -3.63 -3.42 -3.78 0.39", "O 152 (In2Zn2, was In2Zn) 3.69 4.20 2.41 2.33 2.48 0.78", "Zn 57 (4 O) 3.77 9.5 -18.6 -18.9 -19.3 0.89", "Zn 41 (4 O, was 5 O) 3.86 -20.1 14.7 15.1 14.8 0.94", "O 106 (InZn3) 3.91 -2.57 -2.60 -2.44 -2.73 0.43", "O 83 (InGaZn2, was InGaZn) 3.96 4.70 -2.74 -2.53 -2.93 0.51", "O 139 (Zn4) 3.98 2.27 1.91 1.80 1.94 0.67"]}, "run_times": ["r²SCAN ground state, with core levels and field gradients, in VASP, 2 runs (162 to 163 atoms): 581 to 901 s each on 16 vCPUs (AMD EPYC).", "LAK ground state, with core levels and field gradients, in VASP (163 atoms): 845 s on 16 vCPUs (AMD EPYC).", "HSE06 ground state, with core levels and field gradients, in VASP (163 atoms): 2,800 s on 16 vCPUs (AMD EPYC)."]}